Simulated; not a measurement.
{"material": "amorphous SiO₂/largely crystalline HfO₂ with an oxide layer of 75% Sr and 25% Al", "family": "dipole layers between amorphous silica and largely crystalline hafnia", "design": {"dopant": "Al", "codopant": "Sr", "share": 75}, "added_cations_1e14_per_cm2": {"Al": 1.81, "Sr": 5.44}, "method": "Learned potentials made this structure. NEP89 quenched the two films, and PET-MAD relaxed them, and then, with every mass set to 25 u, melted the middle of the stack at 5000 K, held it at 3200 K for 4.5 ps, cooled it to 1400 K in 9 ps and then to 100 K, and relaxed it. r²SCAN at 500 eV (PAW, Γ point, dipole correction) then relaxed it for up to 12 steps, towards 0.12 eV/Å. Atoms tagged 0 stayed where the potentials put them, and those tagged 2 moved as one body. The undoped stacks' and crystalline oxides' values were calculated beforehand in the DFT code, with the same PAW files. A threshold shift is the vacuum step of a blank, which is the same stack with a layer of HfO₂, less this stack's.", "check_against_measurements": "This method missed its check: for six elements, differences between mean shifts were 0.32 V off, where 0.25 was allowed and predicting no change gives 0.44. That supports a large change's direction, and not its size. The other quantities are unchecked. Measured with Al alone, in other stacks: +40 mV for each 10¹⁴/cm² (Suarez-Segovia et al., IEEE Electron Device Letters), and +0.12 V for 0.56 nm of its oxide (Zheng et al., IEEE Transactions on Electron Devices, 2022). Measured with Sr alone, in other stacks: the most negative of five caps of unknown dose (Kirsch et al., Applied Physics Letters, 2008), whose shifts were 0.25 to 0.6 V in size (Sivasubramani et al., VLSI Symposium 2007).", "limits": "There is no silicon channel, gate metal or fixed charge, and the layer was put at the interface by hand. The potentials have no explicit long-range electrostatics. PET-MAD's energies favour large dipoles more than r²SCAN's do, so it probably exaggerates differences between layers. The slab's free faces can set its gap. The melt's height is fixed by an assumed volume for each oxide, which the added thickness mostly repeats.", "note": "This is one small glass. Its step scatters from glass to glass by 0.6 to 1.2 V, depending on the layer, so only the mean of many is a prediction. A state's shares are as the DFT code divides it among the atoms, and another division would give other shares.", "zero_of_the_shifts": "The blank only adds HfO₂ to HfO₂, which should shift nothing, yet its vacuum step lies 0.26 ± 0.05 V from that of the stack with no layer, for an unknown cause. So the zero of these shifts is unsure by about that much, and those from the blank were mostly more negative than the measured ones.", "threshold_shift_of_all_cells_V": {"mean": -0.864, "standard_error": 0.083, "cells": 128, "mean_from_the_stack_with_no_layer": -0.599}, "r2SCAN": {"vacuum_step_hafnia_less_silica_eV": 0.011, "slab_gap_eV": 3.87, "highest_filled_state_shares": {"O": 0.95, "Si": 0.0, "Hf": 0.05, "Sr": 0.0, "Al": 0.0}, "lowest_empty_state_shares": {"O": 0.62, "Si": 0.36, "Hf": 0.0, "Sr": 0.02, "Al": 0.0}, "threshold_shift_V": -1.277, "largest_force_left_eV_per_angstrom": 0.104, "dopants": {"Al": {"effective_coordination_number": 4.38, "oxygen_bond_angstrom": 1.801, "share_of_its_oxygens_on_Si": 0.25, "share_of_its_oxygens_on_Hf": 0.62}, "Sr": {"effective_coordination_number": 5.49, "oxygen_bond_angstrom": 2.564, "share_of_its_oxygens_on_Si": 0.74, "share_of_its_oxygens_on_Hf": 0.33}}, "Si_O_Si_bridges": 41, "oxygens_on_one_Si": 14, "O_O_bonds": 0}, "structure_from_the_learned_potentials": {"cell_angstrom": [10.5, 10.5, 29.0], "elements": "O O Si O O O O O O Si Si O Si Si Si O O O Si O O O Si O O O Si Si O O Si O O O Si O Si O O Si O O O O O Si O Si O Si Si O O Si Si Si O O O O O Si O O O O Si Si O O O O Hf O O Hf Hf O O Hf O O O Hf O O O O O O O O O Hf O O O Hf Hf O O Hf O Hf O O Hf O Hf O Hf O O O Hf O Hf Hf O O O O O Hf Hf O Hf Hf Hf Hf O O O O O O Hf O O O O Hf O O O O Sr Sr O O O Sr Sr Al O O Sr Sr O O Al", "tags": "01111011100000101111101111100001011011100010001001100011011011101101010121122121111122211211222211222111122221212111122222112112111111221122222211111111111111111", "positions_angstrom": [[4.499, 5.243, 8.143], [1.873, 2.697, 9.887], [6.24, 5.793, 11.144], [5.818, 7.938, 14.049], [1.816, 10.325, 12.0], [5.368, 9.921, 7.973], [5.294, 6.835, 10.259], [9.687, 0.578, 10.482], [0.015, 6.26, 10.169], [0.792, 3.009, 8.793], [7.914, 2.068, 6.519], [8.447, 5.785, 8.652], [2.76, 0.124, 5.779], [0.438, 2.083, 6.008], [8.953, 6.645, 9.944], [2.792, 8.955, 5.365], [1.192, 5.368, 12.262], [8.889, 8.318, 10.107], [1.467, 6.247, 10.918], [8.278, 6.886, 13.887], [9.836, 9.385, 12.394], [0.823, 3.657, 5.624], [2.766, 9.114, 11.346], [5.973, 1.119, 9.971], [7.939, 2.282, 11.379], [7.85, 6.015, 10.992], [0.964, 3.802, 12.84], [3.788, 9.513, 8.166], [1.086, 4.467, 8.074], [6.609, 2.054, 5.514], [2.963, 7.455, 6.196], [3.893, 8.863, 12.499], [4.731, 3.863, 5.889], [6.103, 5.698, 12.732], [4.34, 5.582, 9.694], [4.02, 1.155, 5.36], [4.151, 8.184, 14.001], [1.817, 7.798, 11.242], [7.504, 10.153, 11.555], [8.201, 5.135, 7.195], [9.337, 1.757, 5.766], [6.716, 5.608, 6.626], [10.284, 3.056, 11.939], [8.079, 3.522, 7.223], [2.84, 0.066, 7.398], [6.01, 0.874, 8.388], [5.307, 4.506, 10.558], [5.057, 2.26, 6.046], [9.622, 5.495, 6.425], [9.486, 2.199, 10.8], [7.246, 2.174, 16.246], [3.342, 8.028, 7.673], [1.396, 0.926, 5.318], [5.08, 5.308, 6.614], [0.586, 10.22, 13.166], [6.724, 6.547, 14.063], [7.493, 1.018, 7.71], [10.489, 1.076, 13.819], [3.95, 9.21, 15.259], [1.676, 6.366, 6.213], [2.79, 5.678, 10.138], [6.734, 1.129, 11.441], [9.76, 2.996, 9.437], [4.261, 6.503, 5.815], [3.384, 9.566, 9.857], [6.43, 5.473, 15.179], [0.707, 5.04, 6.562], [8.999, 9.688, 11.035], [0.707, 1.94, 7.591], [2.338, 3.05, 13.061], [5.08, 1.998, 7.659], [5.669, 1.452, 12.538], [9.089, 4.572, 22.143], [7.414, 2.173, 17.912], [4.012, 9.987, 17.844], [3.838, 1.985, 23.248], [7.338, 1.986, 23.25], [7.004, 0.844, 15.436], [5.587, 5.934, 23.623], [0.515, 2.309, 15.591], [9.138, 2.098, 19.72], [2.125, 7.261, 19.439], [9.468, 8.836, 16.164], [8.929, 8.89, 18.119], [0.334, 8.708, 21.867], [9.09, 3.13, 23.672], [3.837, 8.708, 21.864], [1.987, 2.08, 19.602], [5.576, 7.317, 19.895], [3.842, 5.986, 21.664], [2.159, 4.76, 19.971], [2.138, 3.374, 16.107], [7.332, 8.707, 21.865], [9.082, 9.82, 22.15], [7.336, 5.988, 21.664], [9.083, 0.686, 23.622], [0.154, 4.058, 14.249], [0.512, 6.178, 19.588], [5.585, 9.824, 22.153], [7.342, 3.458, 21.856], [2.087, 3.127, 23.666], [0.373, 0.813, 19.503], [5.615, 2.043, 19.752], [5.554, 3.48, 18.356], [7.261, 7.547, 17.979], [0.338, 5.988, 21.663], [5.59, 4.574, 22.141], [5.586, 0.689, 23.629], [0.334, 7.231, 23.253], [7.365, 4.686, 18.116], [3.836, 7.232, 23.253], [0.125, 10.084, 17.957], [9.082, 8.376, 23.677], [5.598, 4.819, 19.962], [9.13, 3.584, 18.35], [2.087, 10.155, 20.046], [7.373, 6.15, 19.497], [0.336, 1.985, 23.246], [2.086, 5.932, 23.619], [3.84, 3.456, 21.854], [2.086, 0.685, 23.62], [0.334, 0.737, 21.663], [7.244, 10.06, 18.075], [7.362, 0.917, 19.598], [7.332, 7.232, 23.254], [0.338, 4.865, 18.031], [2.11, 3.514, 18.185], [2.086, 9.819, 22.148], [5.667, 8.717, 18.481], [3.822, 6.221, 19.463], [3.87, 4.762, 17.967], [8.704, 2.926, 15.912], [0.234, 2.351, 17.681], [1.538, 0.66, 15.962], [3.844, 0.737, 21.665], [2.086, 8.375, 23.675], [3.728, 0.809, 19.509], [9.088, 4.83, 20.016], [7.333, 0.738, 21.666], [0.338, 3.457, 21.852], [5.583, 8.379, 23.682], [2.09, 4.571, 22.141], [9.086, 5.934, 23.621], [5.588, 3.132, 23.667], [3.287, 6.863, 14.256], [3.843, 2.23, 17.982], [7.958, 9.455, 14.342], [3.563, 2.044, 11.286], [5.822, 3.031, 16.241], [1.644, 8.183, 16.632], [0.932, 9.182, 14.331], [4.043, 1.136, 15.746], [8.216, 4.006, 13.7], [0.662, 9.587, 16.201], [4.282, 7.415, 17.648], [9.03, 10.044, 19.998], [0.64, 6.836, 14.707], [4.14, 4.933, 15.428], [5.545, 10.056, 20.034], [9.357, 7.3, 19.306], [3.278, 8.622, 16.846]]}, "structure_after_r2SCAN": {"cell_angstrom": [10.5, 10.5, 29.0], "elements": "O O Si O O O O O O Si Si O Si Si Si O O O Si O O O Si O O O Si Si O O Si O O O Si O Si O O Si O O O O O Si O Si O Si Si O O Si Si Si O O O O O Si O O O O Si Si O O O O Hf O O Hf Hf O O Hf O O O Hf O O O O O O O O O Hf O O O Hf Hf O O Hf O Hf O O Hf O Hf O Hf O O O Hf O Hf Hf O O O O O Hf Hf O Hf Hf Hf Hf O O O O O O Hf O O O O Hf O O O O Sr Sr O O O Sr Sr Al O O Sr Sr O O Al", "tags": "01111011100000101111101111100001011011100010001001100011011011101101010121122121111122211211222211222111122221212111122222112112111111221122222211111111111111111", "positions_angstrom": [[4.499, 5.243, 8.143], [1.874, 2.655, 9.866], [6.315, 5.488, 11.142], [6.173, 7.496, 13.594], [2.013, 10.087, 11.897], [5.368, 9.921, 7.973], [5.258, 6.587, 10.461], [9.724, 0.498, 10.352], [0.031, 6.172, 10.195], [0.792, 3.009, 8.793], [7.914, 2.068, 6.519], [8.447, 5.785, 8.652], [2.76, 0.124, 5.779], [0.438, 2.083, 6.008], [8.979, 6.592, 9.945], [2.792, 8.955, 5.365], [1.245, 5.152, 12.202], [8.92, 8.253, 9.964], [1.517, 6.058, 10.877], [8.555, 6.268, 13.747], [9.979, 9.18, 12.161], [0.823, 3.657, 5.624], [2.944, 8.876, 11.266], [6.003, 1.064, 9.977], [7.983, 2.137, 11.4], [7.851, 5.996, 10.966], [1.117, 3.566, 12.746], [3.788, 9.513, 8.166], [1.086, 4.467, 8.074], [6.609, 2.054, 5.514], [2.963, 7.455, 6.196], [4.124, 8.594, 12.329], [4.731, 3.863, 5.889], [6.339, 5.058, 12.695], [4.373, 5.384, 9.727], [4.02, 1.155, 5.36], [4.502, 7.721, 13.698], [1.972, 7.594, 11.122], [7.583, 10.031, 11.474], [8.201, 5.135, 7.195], [9.337, 1.757, 5.766], [6.716, 5.608, 6.626], [10.352, 2.836, 11.946], [8.079, 3.522, 7.223], [2.84, 0.066, 7.398], [6.01, 0.874, 8.388], [5.417, 4.253, 10.404], [5.057, 2.26, 6.046], [9.622, 5.495, 6.425], [9.514, 2.089, 10.768], [7.758, 1.513, 15.98], [3.342, 8.028, 7.673], [1.396, 0.926, 5.318], [5.08, 5.308, 6.614], [0.775, 9.859, 12.994], [6.968, 6.078, 13.918], [7.493, 1.018, 7.71], [10.74, 0.708, 13.672], [4.4, 8.663, 15.016], [1.676, 6.366, 6.213], [2.812, 5.416, 10.115], [6.776, 0.983, 11.459], [9.766, 2.984, 9.454], [4.261, 6.503, 5.815], [3.477, 9.502, 9.818], [6.609, 5.235, 15.19], [0.707, 5.04, 6.562], [9.058, 9.602, 10.899], [0.707, 1.94, 7.591], [2.506, 2.825, 12.867], [5.08, 1.998, 7.659], [5.68, 1.233, 12.552], [9.628, 3.852, 21.83], [7.865, 1.492, 17.628], [4.558, 9.364, 17.566], [4.376, 1.265, 22.936], [7.876, 1.266, 22.938], [7.47, 0.206, 15.152], [6.125, 5.214, 23.311], [0.992, 1.781, 15.355], [9.645, 1.395, 19.406], [2.63, 6.566, 19.124], [9.973, 8.093, 15.938], [9.45, 8.204, 17.884], [0.872, 7.988, 21.554], [9.629, 2.409, 23.36], [4.376, 7.987, 21.551], [2.55, 1.401, 19.298], [6.096, 6.624, 19.591], [4.38, 5.266, 21.352], [2.69, 4.065, 19.655], [2.67, 2.771, 15.811], [7.87, 7.986, 21.553], [9.621, 9.1, 21.837], [7.874, 5.267, 21.352], [9.622, -0.034, 23.31], [0.466, 3.745, 14.231], [1.033, 5.47, 19.292], [6.124, 9.104, 21.84], [7.88, 2.737, 21.544], [2.625, 2.407, 23.354], [0.922, 0.147, 19.214], [6.128, 1.374, 19.444], [6.071, 2.832, 18.033], [7.796, 6.869, 17.711], [0.876, 5.268, 21.351], [6.129, 3.854, 21.829], [6.125, -0.031, 23.317], [0.873, 6.511, 22.94], [7.916, 4.016, 17.797], [4.374, 6.512, 22.94], [0.596, 9.489, 17.631], [9.62, 7.655, 23.365], [6.13, 4.125, 19.638], [9.658, 2.893, 18.061], [2.62, 9.472, 19.72], [7.904, 5.454, 19.194], [0.874, 1.264, 22.934], [2.624, 5.212, 23.307], [4.378, 2.736, 21.542], [2.624, -0.035, 23.307], [0.872, 0.017, 21.351], [7.776, 9.379, 17.762], [7.865, 0.224, 19.297], [7.871, 6.511, 22.941], [0.855, 4.203, 17.704], [2.666, 2.85, 17.894], [2.624, 9.099, 21.835], [6.191, 8.026, 18.186], [4.339, 5.553, 19.155], [4.391, 4.122, 17.642], [9.233, 2.255, 15.729], [0.798, 1.699, 17.426], [1.994, 0.09, 15.59], [4.382, 0.017, 21.353], [2.624, 7.654, 23.363], [4.275, 0.148, 19.2], [9.626, 4.125, 19.709], [7.872, 0.017, 21.354], [0.876, 2.737, 21.54], [6.121, 7.658, 23.369], [2.628, 3.851, 21.829], [9.625, 5.214, 23.309], [6.127, 2.411, 23.355], [3.675, 6.372, 13.87], [4.391, 1.583, 17.639], [8.426, 8.787, 14.201], [3.598, 1.753, 11.113], [6.427, 2.482, 15.855], [2.144, 7.649, 16.308], [1.086, 8.687, 14.03], [4.59, 0.589, 15.332], [8.485, 3.633, 13.805], [1.122, 9.03, 15.92], [4.75, 6.798, 17.364], [9.567, 9.344, 19.697], [0.896, 6.303, 14.657], [4.433, 4.367, 15.033], [6.095, 9.365, 19.729], [9.884, 6.594, 19.031], [3.774, 8.048, 16.596]]}, "run_times": ["melt and quench of 2 cells with the learned potential PET-MAD, 64 runs (161 atoms): 2,512 to 5,317 s each on 4 vCPUs (AMD EPYC, Intel Xeon).", "r²SCAN relaxation, 128 runs (161 atoms): 124 to 1,238 s each on 16 vCPUs (AMD EPYC, Intel Xeon).", "HSE06 single point, 4 runs (161 atoms): 548 to 778 s each on 16 vCPUs (AMD EPYC, Intel Xeon)."]}